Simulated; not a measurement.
{"formula": "YAg6Al6", "space_group": "Immm", "property": "orbital make-up of the electronic states", "method": {"name": "r²SCAN, with Löwdin's projections of the states", "program": "our DFT code", "known_error": "In our tests on 61 crystals, our DFT code and VASP agreed within 0.05 eV on a centre and 1 point on a share nine times in ten, but another choice of orbitals often changes a share by 10 to 60% of itself, and typically moves a centre by 0.1 eV, or by 0.3 for an early metal's d and 0.7 for a metal's p."}, "notes": ["Our DFT code projects the states on free atoms' orbitals, made orthogonal by Löwdin's method, and our own script averages over energy, so counts and shares are approximate.", "A shell's centre is the mean energy of the middle 80% of its filled states, over all its element's atoms, and its marks are the means around their 10% and 90% points. Its count includes its share of the bonds, so a formally empty shell has one too.", "Energies are from the Fermi level, and states are counted down to −12 eV, or −17 for Y 4d and Al 3p. A shell may have gaps between its marks, so its centre is a mean and needn't be a level. Weight in a distant band can pull a mark far out, and the centre too.", "Densities of states are of both spins, and are converged to about 5%, except beside narrow peaks and in dips. Those at the Fermi level are averaged over about 0.1 eV, so beside a steep edge they take in its tail.", "The rest of the states lies in shells that aren't named, such as most elements' outer s, or in no orbital, as between the atoms. Most metals' empty p shells aren't projected on, so their neighbours' counts and shares take in part of that weight.", "The d shell of Y is wide enough to take in part of the neighbours' states, so its weight in the filled states and at the Fermi level can be too high."], "caution": "The crystal's structure or ground state is in some doubt; see the notes after the results.", "structure": {"cell": {"a": 5.36, "b": 9.016, "c": 9.321}, "sites": [["Y", "2a", 0, 0, 0], ["Ag", "4g", 0, 0.3396, 0], ["Ag", "4i", 0, 0, 0.3466], ["Ag", "4j", 0.5, 0, 0.1944], ["Al", "4h", 0, 0.2693, 0.5], ["Al", "8k", 0.25, 0.25, 0.25]], "relaxed_in": "r²SCAN", "starting_structure": "a calculated one from the Alexandria database"}, "values": {"filled_shells": {"Y 4d": {"electrons_per_atom": 2.3, "centre_eV": -2.43, "lower_mark_eV": -6.8, "upper_mark_eV": -0.4}, "Ag 4d": {"electrons_per_atom": 9.8, "centre_eV": -5.79, "lower_mark_eV": -6.8, "upper_mark_eV": -4.5}, "Al 3p": {"electrons_per_atom": 2.6, "centre_eV": -4.12, "lower_mark_eV": -8.1, "upper_mark_eV": -1.0}}, "states_at_the_fermi_level_per_eV_per_atom": 0.27, "mean_states_per_eV_per_atom_in_ranges_from_the_fermi_level": {"−1.5 to 0 eV": 0.28, "−0.3 to 0 eV": 0.23, "0 to 0.3 eV": 0.3, "0 to 1.5 eV": 0.32}, "shares_at_the_fermi_level_percent": {"Al 3p": 40, "Y 4d": 19, "Ag 4d": 9, "the rest": 32}, "states_at_the_fermi_level_per_eV_per_atom_of_its_element": {"Y 4d": 0.67, "Ag 4d": 0.053, "Al 3p": 0.24}}, "ground_state": {"method": "r²SCAN", "program": "our DFT code", "energy_above_hull_meV_per_atom": 8, "magnetic_order": "none"}, "notes_on_the_results": {"notes": ["Within 1.5 eV of the Fermi level the density of states, per eV and atom and averaged over about 0.1 eV, is highest (0.39) at +1.35 eV. Within 1.5 eV of the Fermi level it is lowest (0.22) at −0.25 eV.", "The remaining notes are on the crystal's structure and ground state.", "Learned potentials relaxed some other structures of this formula and put them higher, and DFT didn't calculate them, so one may still be lower."]}, "run_times": {"this_property": ["Our DFT code, r²SCAN single point with density of states (13 atoms, 8×8×8 k-mesh, 14×14×14 k-mesh for the density of states): 50 s on 16 vCPUs (AMD EPYC)."]}}